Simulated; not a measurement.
{"formula": "MoSi2", "space_group": "P6_222", "property": "point defect", "of": {"defect": "As on Si's site"}, "method": {"name": "r²SCAN supercell at one k-point, searched from several starting structures in PBEsol, corrected for its size, and set against HSE06's band edges, with the energies of the states that are stable or nearly so from a larger supercell of 162 atoms", "program": "VASP 6.6.1, with our DFT code for the band edges and the permittivity, and pydefect 0.10.1 for the correction", "known_error": "Twenty donors' levels were 0.15 eV from measured ones on average, but the seven deeper than 0.1 eV were 0.4 off and the worst 1.4; formation energies were 0.5 eV off for Schottky and Frenkel pairs, nearly all in halides, and a like calculation of neutral oxygen vacancies was 0.8 eV off; those tests had no larger supercell."}, "notes": ["Charges from +1 to −1 were calculated, in a supercell of 72 atoms whose images lie 10.3 Å apart. There, at one mean-value k-point, away from Γ, VASP relaxed 13 defect structures with PBEsol, and then, with r²SCAN, the best at each charge that the defect held. A relaxation stops, often at its first step in the second functional, once it is predicted to gain under 4 meV more in the first or 8 meV in the second, and that gain is counted. One that runs out of steps may have up to 50 meV left. The size correction (after Kumagai and Oba) uses a static permittivity of 47 to 55 by axis.", "A DX centre isn't ruled out, since the search has missed that deep state of charge −1 in other such donors. Only the nearest neighbours are listed, so longer bonds may be left out.", "The remaining notes are on the crystal's structure and ground state.", "A real form can lie above another if it is made at high pressure or temperature. DFT can also misrank two forms, as r²SCAN puts rutile above anatase, and hcp Co above bcc.", "In an intermetallic compound, boride, carbide or silicide of a transition metal, the gap in r²SCAN can be too wide as well as too narrow."], "caution": "Some of these results are doubtful; see the notes after them.", "structure": {"cell": {"a": 4.584, "c": 6.576}, "sites": [["Mo", "3c", 0.5, 0, 0], ["Si", "6i", 0.1639, 0.3278, 0]], "relaxed_in": "r²SCAN", "starting_structure": "a calculated one from the Materials Project"}, "values": {"host_band_gap_eV": 0.54, "stable_charges": [1, 0], "transition_levels": [{"charges": "+1/0", "above_valence_band_eV": 0.54, "below_conduction_band_eV": 0.0, "kind": "shallow donor"}], "formation_energy_with_fermi_level_at_valence_band_top_eV": {"+1": 1.12, "0": 1.65}, "formation_energy_with_fermi_level_in_mid_gap_eV": 1.39, "growth_for_these_energies": {"favours_the_defect": "most", "chemical_potentials_from_elements_at_0_K_eV": {"As": -0.11, "Si": -0.37}, "in_equilibrium_with": ["solid MoAs₂ from the Materials Project"]}}, "ground_state": {"method": "r²SCAN", "program": "our DFT code", "energy_above_hull_meV_per_atom": 30, "magnetic_order": "none"}, "notes_on_the_results": {"notes": ["Aligned by the mean electrostatic potential, HSE06's valence-band top lies 0.21 eV below r²SCAN's, and its conduction-band bottom 0.17 eV above r²SCAN's, whose gap is 0.16 eV with the supercell's settings. Unless it is said below, a deep level stays put while those edges move, so its depth changes by that edge's shift.", "With r²SCAN, VASP also relaxed the states that are stable or nearly so in a larger supercell, of 162 atoms whose images lie 13.2 Å apart, and corrected them likewise. That changed their energies by −0.01 eV at +1 and −0.10 eV at 0. The results include those changes, while the structures and any other state's energy are the first cell's. Counting from the valence-band top, the first cell alone gave (+1/0) shallow, under 0.01 eV from the conduction-band bottom by a hydrogen-like model.", "The level (+1/0) is shallow: no deeper state of its electron was found by a search that began in PBEsol, and a hydrogen-like model with a calculated band mass of 0.42 free-electron masses binds it by under 0.01 eV.", "At a charge of +1, it has 5 Mo at 2.56 to 2.68 Å and 5 Si at 2.61 to 2.74 Å, where Si had 5 Si at 2.55 to 2.67 Å and 5 Mo at 2.57 to 2.67 Å.", "With the Fermi level at the valence-band top, the formation energy is 2.73 eV at a charge of −1. By these runs that charge is never stable, and in a larger cell the defect may not keep it.", "The remaining notes are on the crystal's structure and ground state.", "The crystal lies 30 meV per atom above another structure of this formula, a measured one (COD 1010282) in space group I4/mmm."]}, "run_times": {"this_property": ["Our DFT code, r²SCAN single point (9 atoms, 100 k-points): 3 s on 4 vCPUs (Intel Xeon 6975P-C).", "Our DFT code, HSE06 single point with band energies (9 atoms, 144 k-points, bands at 1 k-point): 24 s on 16 vCPUs (AMD EPYC).", "Our DFT code, r²SCAN single point with band energies (9 atoms, 245 k-points, bands at 4 k-points): 6 s on 4 vCPUs (AMD EPYC).", "Our DFT code, r²SCAN DFPT Γ-point phonons, permittivity and Born charges with their ground state (9 atoms, 384 k-points, 1,152-point k-mesh for the density and further k-points of its own for the field's response): 2.8 min on 4 vCPUs (Intel Xeon Platinum 8488C).", "pydefect, finite-size charge corrections, 14 runs: 1 to 2 s each on 4 vCPUs (AMD EPYC), summing to 25 s.", "Its runs, timed or not, include those on the perfect crystal, and any on an element, but not those behind its hull of competing phases."]}}